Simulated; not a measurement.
{"formula": "In2Ta2NbS6", "space_group": "R32", "property": "relaxed structure and formation energy", "method": {"name": "r²SCAN", "program": "dft", "known_error": "On layered and molecular crystals in our tests, it missed measured formation enthalpies by 0.09 eV per atom on average, and without dispersion forces made volumes 4% too large. Its competing phases and elements may have used any of our builds. Put on one zero, their energies agreed within 0.13 meV per atom in nine of ten, but about one magnetic run in fifty ended in another state."}, "notes": ["The values with spin–orbit coupling rest on a further run, with no atom moved. All the others leave it out.", "The hull is built from a list of measured and predicted phases of these elements, in the same method. Most of those were relaxed by a learned potential and then loosely by DFT, which in a few left the potential's cell as it was.", "In our tests the cohesive energies of 22 transition metals missed by 0.4 eV per atom on average, and a compound carries its elements' errors in proportion.", "The states at the Fermi level are averaged over about 0.1 eV.", "Our list of phases has no other structure of this formula, so none was compared."], "caution": "Some of these results are doubtful; see the notes after them.", "structure": {"cell": {"a": 5.806, "c": 25.418}, "sites": [["In", "6c", 0, 0, 0.1416], ["Ta", "6c", 0, 0, 0.3332], ["Nb", "3a", 0, 0, 0], ["S", "18f", 0.0006, 0.3381, 0.061]], "relaxed_in": "r²SCAN", "before_relaxation": {"source": "a calculated one, made by putting other elements into a structure from the Materials Project or the Crystallography Open Database and relaxing it with the learned potential PET-OMat", "space_group": "R32", "cell": {"a": 5.841, "c": 24.062}, "sites": [["In", "6c", 0, 0, 0.1658], ["Ta", "6c", 0, 0, 0.3334], ["Nb", "3a", 0, 0, 0], ["S", "18f", 0.0008, 0.3381, 0.0647]]}}, "values": {"formation_energy_eV_per_atom": -1.086, "energy_above_hull_meV_per_atom": 2, "cohesive_energy_eV_per_atom": 5.17, "band_gap_eV": 0.0, "states_at_fermi_level_per_eV_per_atom": 0.25, "unenhanced_sommerfeld_coefficient_mJ_per_K2_per_mol_of_atoms": 0.58, "density_g_per_cm3": 5.89, "volume_Å3_per_atom": 22.48, "magnetic_order": "none", "formation_energy_with_spin_orbit_eV_per_atom": -1.081, "band_gap_with_spin_orbit_eV": 0.0, "states_at_fermi_level_with_spin_orbit_per_eV_per_atom": 0.25, "dimensions_of_bonding": 2, "is_polar": false, "nearest_neighbours_Å": {"Ta–S": 2.47, "Nb–S": 2.5, "In–S": 2.84}, "neighbours": {"In": "3 S at 2.84 Å, 3 In at 3.59 Å and 1 Nb at 3.60 Å", "Ta": "6 S at 2.47 Å, 3 Nb at 3.35 Å and 3 Ta at 3.35 Å [TaS₆ trigonal prism]", "Nb": "6 S at 2.50 Å and 6 Ta at 3.35 Å [NbS₆ trigonal prism]", "S": "2 Ta at 2.47 Å, 1 Nb at 2.50 Å and 1 In at 2.84 Å"}, "lowest_mixture_of_other_formulas": [{"formula": "InTaS2", "space_group": "P-6m2", "share_of_atoms": 0.455, "formation_energy_eV_per_atom": -1.008, "structure_is_from": "the Materials Project"}, {"formula": "Nb2S3", "space_group": "P6_322", "share_of_atoms": 0.227, "formation_energy_eV_per_atom": -1.341, "structure_is_from": "our own calculations"}, {"formula": "InTa3S6", "space_group": "P6_3/mcm", "share_of_atoms": 0.227, "formation_energy_eV_per_atom": -1.148, "structure_is_by_analogy": true}, {"formula": "InS", "space_group": "P6_3/mmc", "share_of_atoms": 0.091, "formation_energy_eV_per_atom": -0.707, "structure_is_by_analogy": true}], "energy_above_that_mixture_meV_per_atom": 2}, "notes_on_the_results": {"notes": ["DFT reaches this structure both by itself and after a learned potential has taken the relaxation's first steps. No distortion of lower symmetry was looked for, except any that an order of spins or orbitals brings, so the crystal may be unstable against one.", "The crystal's relaxation moved far from the starting structure.", "Through its 3 S, In shares a face with 1 Nb, and corners with 6 Ta. Through its 6 S, Ta shares edges with 3 Ta and 3 Nb, and corners with 6 In. Through its 6 S, Nb shares faces with 2 In, and edges with 6 Ta.", "The strongest bonds, judged by their lengths, form layers, and the shortest contact between those is In–In at 3.59 Å.", "The formation energy is relative to tetragonal In, bcc Ta, bcc Nb and orthorhombic S₈.", "The InS in the mixture lies 5 meV per atom below a measured form, which is in space group Pnnm (COD 1540925).", "No lower state came from starting with parallel or opposed spins."]}, "run_times": {"relaxation_and_ground_state": ["The learned potential PET-MAD, first guess at the structure, which DFT may not use (11 atoms): 14 s on 4 vCPUs (AMD EPYC).", "r²SCAN single point, 7 runs (11 atoms): from 11 s (200 k-points, light settings) to 22 s (196 k-points, spin-polarised, light settings) on 4 vCPUs (AMD EPYC), summing to 1.9 min.", "r²SCAN single point, 3 runs (22 atoms, spin-polarised, light settings): from 11 s (98 k-points) to 25 s (100 k-points) on 16 vCPUs (AMD EPYC), summing to 51 s.", "r²SCAN relaxation, 2 runs (11 atoms): 13 s (392 k-points, 4 steps) and 14 s (196 k-points, 7 steps) on 16 vCPUs (AMD EPYC).", "r²SCAN relaxation (11 atoms, 108 k-points, 8 steps): 25 s on 4 vCPUs (AMD EPYC).", "r²SCAN single point with band energies (11 atoms, 196 k-points, bands at 98 k-points): 11 s on 16 vCPUs (AMD EPYC).", "r²SCAN single point with density of states (11 atoms, 108 k-points, 864-point k-mesh for the density of states): 14 s on 16 vCPUs (AMD EPYC).", "r²SCAN+SOC single point with density of states (11 atoms, 108 k-points, 864-point k-mesh for the density of states): 29 s on 16 vCPUs (AMD EPYC).", "Together these used 45 vCPU-minutes."]}}